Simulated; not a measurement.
{"formula": "LiTi2O4", "space_group": "C2/m", "property": "Bader charges", "method": {"name": "r²SCAN+U (U = 1.4 eV on Ti), with Bader's analysis of the density", "program": "our DFT code", "known_error": "In our tests on over 100 crystals, our DFT code's and VASP's mean charges of an element differed by 0.01 e in the median, and by about 0.3 e at most, in perchlorates, where our DFT code's match a calculation with all the electrons."}, "notes": ["Sites are numbered by element in the order of the structure's list, and are given only where an element's atoms differ by 0.05 e or more.", "A Bader charge is not an oxidation state: in a salt it's usually smaller, and in an alloy it also counts how the atoms share the space.", "Our own script averages the atoms' charges, and gives any maximum of the density on a bond between two like atoms of a non-metal or metalloid to those atoms.", "The remaining notes are on the crystal's structure and ground state.", "r²SCAN+U can choose the wrong magnetic order, or give one to a crystal that really has none.", "A U can give moments to a compound with one d electron that really has none, as it does the metal SrVO₃, and VO₂, whose ions really pair."], "caution": "The crystal's structure or ground state is in some doubt; see the notes after the results.", "structure": {"cell": {"a": 12.029, "b": 4.004, "c": 6.531, "beta": 106.14}, "sites": [["Li", "4i", 0.0609, 0, 0.3549], ["Ti", "4i", 0.2877, 0, 0.7138], ["Ti", "4i", 0.3912, 0, 0.2906], ["O", "4i", 0.1118, 0, 0.6736], ["O", "4i", 0.234, 0, 0.3528], ["O", "4i", 0.352, 0, 1.004], ["O", "4i", 0.4423, 0, 0.6419]], "relaxed_in": "r²SCAN+U (U = 1.4 eV on Ti)", "starting_structure": "a calculated one from the Materials Project"}, "values": {"mean_charges_e": {"Li": 0.9, "Ti": 2.2, "O": -1.33}, "charges_of_unlike_sites_e": {"Ti1": 2.11, "Ti2": 2.3, "O1": -1.38, "O2": -1.39, "O3": -1.16, "O4": -1.38}, "mean_basin_volumes_Å3": {"Li": 3.0, "Ti": 7.5, "O": 14.1}}, "ground_state": {"method": "r²SCAN+U", "program": "our DFT code", "energy_above_hull_meV_per_atom": 39, "magnetic_order": "antiferromagnetic"}, "notes_on_the_results": {"notes": ["The remaining notes are on the crystal's structure and ground state.", "Another structure of this formula, one from the Materials Project in space group Imma, lies 39 meV per atom below the crystal."]}, "run_times": {"this_property": ["Our DFT code, r²SCAN+U single point with Bader charges (28 atoms, 150 k-points, spin-polarised): 59 s on 16 vCPUs (AMD EPYC)."]}}